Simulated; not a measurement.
{"formula": "InSnTe3", "space_group": "C2/m", "property": "plasma frequency and Fermi velocity", "method": {"name": "r²SCAN+rVV10", "program": "The DFT code and BoltzTraP2 26.3.1", "known_error": "In our tests on 28 metals, its plasma frequencies missed the measured ones by 13% in the median and were mostly too high, most of all in the magnets Fe and FeSn, at 1.7 and 2.6 times the measured."}, "notes": ["BoltzTraP2 interpolated the bands from 482 irreducible k-points. The sums over the Fermi surface are at 300 K, without spin–orbit coupling. The plasma frequency is Drude's, unscreened. All electrons are taken to have one mean free path λ, which isn't calculated. Correlations that make electrons heavier are left out."], "values": {"plasma_frequency_eV": 2.75, "rms_fermi_velocity_1e5_m_per_s": 5.9, "resistivity_times_mean_free_path_1e-16_ohm_m2": 40.8, "lowest_plasma_frequency_eV": 1.51, "highest_plasma_frequency_eV": 3.92, "resistivity_times_mean_free_path_along_best_axis_1e-16_ohm_m2": 20.8, "resistivity_times_mean_free_path_along_worst_axis_1e-16_ohm_m2": 130}, "structure": {"cell": {"a": 14.084, "b": 4.138, "c": 12.654, "beta": 118}, "sites": [["In", "4i", 0.1629, 0, 0.3106], ["Sn", "4i", 0.1786, 0, 0.8271], ["Te", "4i", 0.1532, 0, 0.0689], ["Te", "4i", 0.1757, 0, 0.591], ["Te", "4i", 0.5005, 0, 0.2741]], "relaxed_in": "r²SCAN+rVV10", "starting_structure": "a calculated one from the Alexandria database"}, "ground_state": {"method": "r²SCAN+rVV10", "program": "dft", "energy_above_hull_meV_per_atom": 74, "magnetic_order": "none"}, "notes_on_the_results": {"notes": ["The plasma frequency is 3.92 eV along b, 2.25 at 4° from c and 1.51 at 4° from the normal to the bc plane, with a root mean square of 2.75. On their own k-mesh, these sums have 0.27 states per eV and atom at the Fermi level.", "The resistivity times λ is 20.8 × 10⁻¹⁶ Ω m² along b, 55.8 at 4° from c and 130 at 4° from the normal to the bc plane, with a harmonic mean of 40.8.", "The remaining notes are on the crystal's structure and ground state.", "Another structure of this formula, one built by analogy with a form of InSiTe₃, in space group P-31m, lies 9 meV per atom below the crystal."]}, "run_times": {"this_property": ["r²SCAN+rVV10 single point with band energies, 5 runs (10 atoms, 160 k-points): from 14 s (bands at 64 k-points) to 28 s (bands at 320 k-points) on 16 vCPUs (AMD EPYC), summing to 1.9 min.", "BoltzTraP2, band interpolation and Boltzmann transport, 3 runs (10 atoms, 4 bands): from 3 s (64 irreducible k-points) to 4 s (482 irreducible k-points) on 4 vCPUs (AMD EPYC), summing to 11 s.", "Together these used 31 vCPU-minutes."]}}